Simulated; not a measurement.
{"series": "Ions by the loss of NMe2 from HfFₙ(NMe2)2, in the gas", "what_changes": "the number of F ligands, n", "about": "These values are gathered from the members' own records, and the series may have further members that aren't given here. A pair of members is compared in the methods that have both. The methods disagree on it if two put it in opposite orders, each by more than any stated margin, and it's otherwise too close to tell if one is within that margin. Signs are counted likewise. A percentage is null where the mean size is within the margin. Agreement between methods doesn't show that they're right.", "quantities": [{"quantity": "the threshold at 0 K of dissociative attachment, with the electron on what is lost, in eV", "methods_and_checks": ["A threshold is the least energy that an electron has to bring for the parts at rest, with no barrier or resonance calculated, and a negative one means that the step gives out energy. Single points in PySCF, in a triple-zeta basis with diffuse functions (quadruple zeta for CCSD(T)), on ωB97X-D3(BJ) structures, with a shared spin–orbit shift and, unless the value is vertical, zero-point energy. A member may never have been made. Each ion has the lowest form that any start reached. Other isomers weren't searched for, and may lie lower. Thresholds of attachment aren't checked against measurements."], "members": [{"member": "e⁻ + Hf(NMe2)2 → Hf(NMe2) + NMe2⁻", "ωB97M-V": 3.42, "PBE0-D3(BJ)": 3.42, "r²SCAN-D4": 3.29, "B2GP-PLYP-D3(BJ)": 3.55, "CCSD(T)": 3.55}, {"member": "e⁻ + HfF(NMe2)2 → HfF(NMe2) + NMe2⁻", "ωB97M-V": 3.25, "PBE0-D3(BJ)": 3.47, "r²SCAN-D4": 3.69, "B2GP-PLYP-D3(BJ)": 3.41}, {"member": "e⁻ + HfF2(NMe2)2 → HfF2(NMe2) + NMe2⁻", "ωB97M-V": 3.58, "PBE0-D3(BJ)": 3.47, "r²SCAN-D4": 3.38, "B2GP-PLYP-D3(BJ)": 3.64}], "agreement": {"margin": 0.05, "all methods": {"on_each_member's_sign": {"agree": 3, "disagree": 0}, "on_each_pair's_order": {"agree": 0, "disagree": 2, "too_close_to_tell": 1}}, "PBE0-D3(BJ) against ωB97M-V": {"on_each_member's_sign": {"agree": 3, "disagree": 0}, "on_each_pair's_order": {"agree": 0, "disagree": 0, "too_close_to_tell": 3}, "mean_difference": 0.0367, "mean_absolute_difference_as_percent_of_the_mean_size": 3.2, "mean_absolute_difference_in_changes_between_members_as_percent_of_their_mean_size": 100.0}, "r²SCAN-D4 against ωB97M-V": {"on_each_member's_sign": {"agree": 3, "disagree": 0}, "on_each_pair's_order": {"agree": 1, "disagree": 2}, "mean_difference": 0.0367, "mean_absolute_difference_as_percent_of_the_mean_size": 7.5, "mean_absolute_difference_in_changes_between_members_as_percent_of_their_mean_size": 193.9}, "B2GP-PLYP-D3(BJ) against ωB97M-V": {"on_each_member's_sign": {"agree": 3, "disagree": 0}, "on_each_pair's_order": {"agree": 3, "disagree": 0}, "mean_difference": 0.117, "mean_absolute_difference_as_percent_of_the_mean_size": 3.4, "mean_absolute_difference_in_changes_between_members_as_percent_of_their_mean_size": 30.3}}}, {"quantity": "the threshold at 0 K of dissociative ionisation, in eV", "methods_and_checks": ["A threshold is the least energy that an electron has to bring for the parts at rest, with no barrier or resonance calculated, and a negative one means that the step gives out energy. Single points in PySCF, in a triple-zeta basis with diffuse functions (quadruple zeta for CCSD(T)), on ωB97X-D3(BJ) structures, with a shared spin–orbit shift and, unless the value is vertical, zero-point energy. A member may never have been made. Each ion has the lowest form that any start reached. Other isomers weren't searched for, and may lie lower. The check that follows covers only the members that are marked as within it. On 16 measured thresholds of dissociative ionisation (of halomethanes, three hydrides and three carbonyls), ωB97M-V is off by a mean of 0.25 eV (2.1%), which passes the limit of 3% that was set beforehand, as do its trends."], "members": [{"member": "e⁻ + Hf(NMe2)2 → Hf(NMe2)⁺ + NMe2 + 2 e⁻", "note": "In the reference determinant of CCSD(T), Hf(NMe2)⁺ is a mixture of spins (⟨S²⟩ is 0.42, against 0.00 for a pure singlet), which makes CCSD(T) less sure.", "ωB97M-V": 9.78, "PBE0-D3(BJ)": 9.71, "r²SCAN-D4": 9.57, "B2GP-PLYP-D3(BJ)": 9.82, "CCSD(T)": 9.99}, {"member": "e⁻ + HfF(NMe2)2 → HfF(NMe2)⁺ + NMe2 + 2 e⁻", "ωB97M-V": 10.31, "PBE0-D3(BJ)": 10.2, "r²SCAN-D4": 10.18, "B2GP-PLYP-D3(BJ)": 10.32}, {"member": "e⁻ + HfF2(NMe2)2 → HfF2(NMe2)⁺ + NMe2 + 2 e⁻", "ωB97M-V": 10.85, "PBE0-D3(BJ)": 10.71, "r²SCAN-D4": 10.64, "B2GP-PLYP-D3(BJ)": 10.91}], "agreement": {"margin": 0.05, "all methods": {"on_each_member's_sign": {"agree": 3, "disagree": 0}, "on_each_pair's_order": {"agree": 3, "disagree": 0}}, "PBE0-D3(BJ) against ωB97M-V": {"on_each_member's_sign": {"agree": 3, "disagree": 0}, "on_each_pair's_order": {"agree": 3, "disagree": 0}, "mean_difference": -0.107, "mean_absolute_difference_as_percent_of_the_mean_size": 1.0, "mean_absolute_difference_in_changes_between_members_as_percent_of_their_mean_size": 6.5}, "r²SCAN-D4 against ωB97M-V": {"on_each_member's_sign": {"agree": 3, "disagree": 0}, "on_each_pair's_order": {"agree": 3, "disagree": 0}, "mean_difference": -0.183, "mean_absolute_difference_as_percent_of_the_mean_size": 1.8, "mean_absolute_difference_in_changes_between_members_as_percent_of_their_mean_size": 7.5}, "B2GP-PLYP-D3(BJ) against ωB97M-V": {"on_each_member's_sign": {"agree": 3, "disagree": 0}, "on_each_pair's_order": {"agree": 3, "disagree": 0}, "mean_difference": 0.0367, "mean_absolute_difference_as_percent_of_the_mean_size": 0.4, "mean_absolute_difference_in_changes_between_members_as_percent_of_their_mean_size": 4.7}}}, {"quantity": "the threshold at 0 K of dissociative attachment, with the electron on what remains, in eV", "methods_and_checks": ["A threshold is the least energy that an electron has to bring for the parts at rest, with no barrier or resonance calculated, and a negative one means that the step gives out energy. Single points in PySCF, in a triple-zeta basis with diffuse functions (quadruple zeta for CCSD(T)), on ωB97X-D3(BJ) structures, with a shared spin–orbit shift and, unless the value is vertical, zero-point energy. A member may never have been made. Each ion has the lowest form that any start reached. Other isomers weren't searched for, and may lie lower. Thresholds of attachment aren't checked against measurements."], "members": [{"member": "e⁻ + HfF(NMe2)2 → HfF(NMe2)⁻ + NMe2", "ωB97M-V": 3.41, "PBE0-D3(BJ)": 3.42, "r²SCAN-D4": 3.46, "B2GP-PLYP-D3(BJ)": 3.55}, {"member": "e⁻ + HfF2(NMe2)2 → HfF2(NMe2)⁻ + NMe2", "ωB97M-V": 3.31, "PBE0-D3(BJ)": 3.23, "r²SCAN-D4": 3.22, "B2GP-PLYP-D3(BJ)": 3.36}], "agreement": {"margin": 0.05, "all methods": {"on_each_member's_sign": {"agree": 2, "disagree": 0}, "on_each_pair's_order": {"agree": 1, "disagree": 0}}, "PBE0-D3(BJ) against ωB97M-V": {"on_each_member's_sign": {"agree": 2, "disagree": 0}, "on_each_pair's_order": {"agree": 1, "disagree": 0}, "mean_difference": -0.035, "mean_absolute_difference_as_percent_of_the_mean_size": 1.3, "mean_absolute_difference_in_changes_between_members_as_percent_of_their_mean_size": 90.0}, "r²SCAN-D4 against ωB97M-V": {"on_each_member's_sign": {"agree": 2, "disagree": 0}, "on_each_pair's_order": {"agree": 1, "disagree": 0}, "mean_difference": -0.02, "mean_absolute_difference_as_percent_of_the_mean_size": 2.1, "mean_absolute_difference_in_changes_between_members_as_percent_of_their_mean_size": 140.0}, "B2GP-PLYP-D3(BJ) against ωB97M-V": {"on_each_member's_sign": {"agree": 2, "disagree": 0}, "on_each_pair's_order": {"agree": 1, "disagree": 0}, "mean_difference": 0.095, "mean_absolute_difference_as_percent_of_the_mean_size": 2.8, "mean_absolute_difference_in_changes_between_members_as_percent_of_their_mean_size": 90.0}}}]}